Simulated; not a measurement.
{"formula": "TlCuZrS3", "space_group": "Cmcm", "property": "electric field gradients and quadrupole couplings", "method": {"name": "r²SCAN", "program": "dft", "known_error": "In our tests on 74 crystals, 83 quadrupole couplings of various elements lay typically 10% from the measured ones, and within 25% four times in five, though small ones can be far off."}, "notes": ["The gradients are for atoms at rest. Vzz is the tensor's principal value of largest size. A coupling is the size of eQVzz/h, for the isotope's tabulated quadrupole moment Q (Stone, IAEA, INDC(NDS)-0833, 2021). A site's number counts its element's sites in the structure's order.", "Spin–orbit coupling is left out, which can move the gradients at and beside Tl. In our tests it moved some heavy elements' by next to nothing, and Bi's in Bi₂Se₃ by over half.", "We haven't compared a gradient at Tl with measurement, so the known error doesn't cover it.", "The remaining notes are on the crystal's structure and ground state.", "r²SCAN puts Cu's and Ag's filled d levels too high, so such a compound's gap is typically 0.6 to 1.1 eV too narrow, and can close."], "structure": {"cell": {"a": 3.732, "b": 14.228, "c": 9.809}, "sites": [["Tl", "4c", 0, 0.2567, 0.25], ["Cu", "4c", 0, 0.5375, 0.25], ["Zr", "4a", 0, 0, 0], ["S", "4c", 0, 0.9394, 0.25], ["S", "8f", 0, 0.3787, 0.5519]], "relaxed_in": "r²SCAN", "starting_structure": "a calculated one from the Materials Project"}, "values": {"sites": {"Tl": {"Vzz_1e21_V_per_m2": -4.86, "asymmetry": 0.13}, "Cu": {"Vzz_1e21_V_per_m2": 0.5, "asymmetry": 0.16, "Vzz_axis": "along c", "isotope": "63Cu", "quadrupole_coupling_size_MHz": 2.65, "highest_NQR_line_MHz": 1.33}, "Zr": {"Vzz_1e21_V_per_m2": 2.62, "asymmetry": 0.17, "isotope": "91Zr", "quadrupole_coupling_size_MHz": 11.2, "highest_NQR_line_MHz": 3.33}, "S1": {"Vzz_1e21_V_per_m2": -2.0, "asymmetry": 0.77, "isotope": "33S", "quadrupole_coupling_size_MHz": 3.35, "highest_NQR_line_MHz": 1.83}, "S2": {"Vzz_1e21_V_per_m2": 3.24, "asymmetry": 0.1, "isotope": "33S", "quadrupole_coupling_size_MHz": 5.44, "highest_NQR_line_MHz": 2.72}}}, "ground_state": {"method": "r²SCAN", "program": "dft", "energy_above_hull_meV_per_atom": 0, "magnetic_order": "none"}, "notes_on_the_results": {"notes": ["By Löwdin's projections, Cu's d orbitals hold 9.72 electrons, and dxy + dx²−y² − (dxz + dyz)/2 − dz² is +0.06, with z along the axis of Vzz. These counts move charge from anions to cations, so they compare only between sites with like neighbours, and to about 0.03 electron. A positive imbalance makes Vzz more positive, but uneven p orbitals, which aren't counted, often outweigh it."]}, "run_times": {"this_property": ["r²SCAN single point with electric field gradients (12 atoms, 144 k-points): 13 s on 4 vCPUs (AMD EPYC).", "r²SCAN single point (12 atoms, 144 k-points): 21 s on 4 vCPUs (AMD EPYC).", "Together these used 2.3 vCPU-minutes."]}}